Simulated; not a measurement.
{"formula": "LaCrReO6", "space_group": "P-31c", "property": "effective masses", "method": {"name": "r²SCAN+U without spin–orbit coupling or phonons, as the bare bands' conductivity masses, averaged over each edge's carriers at 300 K", "program": "The DFT code and BoltzTraP2 26.3.1"}, "notes": ["A carrier's mass is the harmonic mean over directions.", "The distance to the next band is the least at one k-point, among the states within 0.1 eV of the edge.", "The masses are averaged over magnetic domains.", "Spin–orbit coupling on its heavy atoms can change the masses markedly.", "The moments are held in their order, which a real crystal may have lost at 300 K. Another order, even of nearly the same energy, can halve or double a heavy mass.", "These masses can depend strongly on the U, and with the same U two codes differed by a quarter in one of our tests. Real carriers in such a crystal may hop as small polarons, which are left out.", "The remaining notes are on the crystal's structure and ground state.", "The magnetic orders were compared without spin–orbit coupling, which is strong on Re, and can change which is lowest.", "r²SCAN+U can choose the wrong magnetic order, or give one to a crystal that really has none."], "caution": "Some of these results are doubtful; see the notes after them.", "structure": {"cell": {"a": 5.167, "c": 10.281}, "sites": [["La", "2b", 0, 0, 0], ["Cr", "2c", "1/3", "2/3", 0.25], ["Re", "2d", "2/3", "1/3", 0.25], ["O", "12i", 0.0084, 0.3778, 0.6464]], "relaxed_in": "r²SCAN+U (U = 1 eV on Cr)", "starting_structure": "a calculated one from the Open Quantum Materials Database"}, "values": {"electron_mass_mₑ": 2.5, "electron_masses_by_direction_mₑ": {"in the ab plane": 2.6, "along c": 2.3}, "electron_density_of_states_mass_mₑ": 2.2, "effective_density_of_conduction_states_at_300_K_per_cm3": 8e+19, "distance_to_the_next_conduction_band_of_its_spin_eV": 0.1, "hole_mass_mₑ": 14, "hole_masses_by_direction_mₑ": {"in the ab plane": 17, "along c": 9.5}, "hole_density_of_states_mass_mₑ": 11, "effective_density_of_valence_states_at_300_K_per_cm3": 8.9e+20, "distance_to_the_next_valence_band_of_its_spin_eV": 0.0}, "ground_state": {"method": "r²SCAN+U", "program": "dft", "energy_above_hull_meV_per_atom": 42, "magnetic_order": "antiferromagnetic", "kind_of_order_is_decided_in_this_method": false}, "notes_on_the_results": {"notes": ["HSE06 puts a band edge in another valley, so the masses may differ from these.", "The gap of these bands, 0.33 eV, is well under HSE06's, 1.48, but HSE06 can overstate the gaps of such compounds, so either may be the nearer.", "The real crystal may be a metal, without these band edges.", "The magnetic cell is twice as large as the crystal's primitive cell. That folds the bands, so the next band can be the same one, brought from another wavevector.", "The remaining notes are on the crystal's structure and ground state.", "In its magnetic order, a distortion strains the crystal by up to 1.0% and shifts atoms by up to 0.06 Å, which is averaged out in the structure that is given.", "The ground state's band edges weren't searched for again with spin–orbit coupling, so its gap with that may be too wide.", "The crystal has moments on Re, which has no U, and in our tests on such compounds the gap in r²SCAN+U was typically a third of HSE06's."], "on_the_method": {"known_error": "We have no test on magnets or on bands as narrow as its holes', whose masses depend strongly on the functional and the U, and whose real carriers often hop as small polarons."}}, "run_times": {"this_property": ["r²SCAN+U single point with band energies, 5 runs (36 atoms, 128 k-points, spin-polarised): from 55 s (bands at 147 k-points) to 4.4 min (bands at 320 k-points) on 16 vCPUs, summing to 11 min.", "BoltzTraP2, band interpolation and Boltzmann transport (36 atoms, 14 bands, 397 irreducible k-points): 7 s on 4 vCPUs (AMD EPYC).", "Together these used 3.0 vCPU-hours."]}}